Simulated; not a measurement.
{"fragment": "CO", "formula": "CO", "covered_by": "CO*, 8 in the cell, or 7.8 a nm²", "face": "Ir(111)", "about": "Part of a network of reactions for the thermal atomic layer deposition of Ir on itself. The slab was cut from the crystal at rev-vdW-DF2's lattice (a = 3.859 Å), and is 11.1 Å thick, with its lowest 67% of atoms held. In rev-vdW-DF2's tests of this slab with Cl, CO and an adatom, a finer k-mesh than the energies' moved an energy of adsorption by up to 0.02 eV (1.0%), a wider cell (where the site was the same) by 0.05 eV (2.3%), and more held layers by 0.06 eV (2.9%), where the percentages are of those energies' mean size.", "method": "Plane-wave PAW DFT in our DFT code. rev-vdW-DF2 made the structures and vibrations, from starts that learned potentials proposed, and r²SCAN+rVV10, optB88-vdW and RPBE are single points on those structures. optB88-vdW is close kin to rev-vdW-DF2, so their agreement shows little. RPBE has no dispersion, so it binds large fragments too weakly, to the slab and to each other. A star marks what is adsorbed. Energies are electronic, with no zero-point energy unless they say so. PET-MAD ran with D3 dispersion. The slab is Ir96, with its lowest 64 atoms held, in a cell of 1.03 nm² by 27.5 Å, with a dipole correction. Its k-mesh is 2×2 shifted for structures and 3×3 shifted for energies, which are extrapolated from a Gaussian smearing of 0.2 eV. Each energy had a search for lower electronic states. rev-vdW-DF2's also tested for a magnet, and the other methods have spin only where it found one. In a bond or a structure the slab's atoms are marked (s) and the layer's (l), and z is from the slab's highest atom under the layer alone. Atoms count as bonded within 1.22 times the sum of their covalent radii plus 0.1 Å, and hollows of different stacking aren't told apart. Wavenumbers are with the slab held still, so by the reduced mass the stretch of a bond to one of its atoms is too low, by up to about half where that atom is much the lighter. The layer is held still too, so the stretch of a heavy atom's bond to one of its light atoms can be several times too low. The layer's copies are spectators, and whatever the equation names is added to them. Every structure has that same count, which stay whole on the slab but are arranged anew, and its energy is taken against the layer alone, as its own search arranged it, which needn't be the lowest way. What is added can squeeze the spectators into the rest of a small cell, which can cost more than on a wide face at this coverage. Only a metal atom that is added, bare or in a complex, may bond to spectators, and not if one of its ligands is their like. Any other bond to one counts as another species, and so as another step. Whether such a layer would form, or last at a process's temperature, isn't tested here.", "the_layer_alone_in_rev-vdW-DF2": {"copies_by_their_bonds": {"C to 1 Ir": 8}}, "known_errors": ["Against 9 binding energies of H, O and small molecules on Ru, Rh and Ir, derived from measurements, the mean absolute error was 0.33 eV (29% of the mean size) in rev-vdW-DF2, 0.49 (43%) in r²SCAN+rVV10, 0.33 (29%) in optB88-vdW and 0.29 (25%) in RPBE. In rev-vdW-DF2, all of them were too strong. RPBE's error is mostly that of NH₃ and two alkanes, which it binds too weakly or not at all. In rev-vdW-DF2, 7 differences between them of over 0.2 eV (0.61 on average) were 25% off, and 100% had the right sign. So rev-vdW-DF2 missed our pass mark (0.2 eV and 25%, with differences under 50% off and 85% right in sign). Trends between faces are barely tested. No measured case had a halogen, a precursor or a large ligand, or was on Mo or a compound.", "That check is of clean faces. Among spectators only two values were checked, water's binding among O on Ru and CO's barrier to burning among O on Rh (with 0.44 of a layer, against the measured 0.5), and the mean absolute error was 0.18 eV (20% of the mean size) in rev-vdW-DF2, 0.33 (37%) in r²SCAN+rVV10, 0.18 (21%) in optB88-vdW and 0.27 (30%) in RPBE. These are too few for a pass.", "A lower arrangement may exist. A fragment that is no step's reactant has seldom had such a start.", "Of 161 random states and tops on covered faces, a search twice as long from another seed found one lower by over 0.1 eV for 29 (18%), by 1.12 eV at most, and only a higher one for 25. It found one for 1 of the 2 that had none.", "In 14 random cases with no spin in the narrower cells, VASP's r²SCAN+rVV10 gave the saddles' heights over their two ends within 0.008 eV of this program's on average (1.0% of their mean size), and 0.04 eV at worst."], "search": "The learned potential PET-MAD relaxed 72 starts, and then 32 changes to the lowest. Another learned potential relaxed the lowest again. DFT relaxed 5 of the proposed structures.", "reaction": "CO(g) → CO*", "its_energy_eV": {"covered": {"rev-vdW-DF2": -1.65, "r²SCAN+rVV10": -1.89, "optB88-vdW": -1.61, "RPBE": -0.95, "range": "0.94 eV, 62% of their mean size (0.28 eV without RPBE)", "signs": "agree"}, "clean": {"rev-vdW-DF2": -2.18, "r²SCAN+rVV10": -2.43, "optB88-vdW": -2.13, "RPBE": -1.8}}, "rise_from_the_clean_face_eV": {"rev-vdW-DF2": 0.53, "r²SCAN+rVV10": 0.53, "optB88-vdW": 0.53, "RPBE": 0.84, "range": "0.31 eV, 51% of their mean size (0.00 eV without RPBE)", "signs": "agree"}, "in_rev-vdW-DF2": {"bonded": "C to 1 Ir", "bonded_on_the_clean_face": "C to 1 Ir", "bonds_to_the_slab_Å": {"C1–Ir(s)": [1.85]}, "own_bonds_Å": {"C1–O2": 1.16}, "bader_charge_e": -0.12, "bader_charges_e": {"C1": 0.95, "O2": -1.07}, "work_function_eV": {"the_layer_alone": 6.23, "with_it": 6.27}, "wavenumbers_cm-1": "71 93 446 452 484 1993", "to_the_nearest_spectators_Å": ["C1–C(l) 3.02", "C1–C(l) 3.16", "O2–O(l) 3.86"], "structure_Å": "C1 0.00 0.00 1.80; O2 0.06 0.24 2.93; Ir(s) -0.07 -0.37 -0.01; C(l) -1.63 -2.55 1.80; C(l) 1.68 -2.68 1.80; O(l) 3.71 1.50 2.94"}, "run_times": ["a search for a fragment's layers with the learned potential PET-MAD (136 atoms): 3,047 s on 16 vCPUs (AMD EPYC).", "anneals by molecular dynamics, and relaxations with a learned potential, and not DFT (112 atoms): 83 s on one shared H100.", "relaxations with a learned potential, and not DFT, 2 runs (112 to 114 atoms): 2 s each on one shared H100.", "rev-vdW-DF2 relaxation of a slab in our DFT code, 10 runs (112 to 114 atoms): 79 to 364 s each on 16 vCPUs (AMD EPYC, Intel Xeon).", "rev-vdW-DF2 single point on a slab in our DFT code, with a search for lower electronic states, 3 runs (112 to 114 atoms): 47 to 594 s each on 16 vCPUs (AMD EPYC).", "a search for a fragment's poses with the learned potential PET-MAD (98 atoms): 158 s on 16 vCPUs (AMD EPYC).", "a search for a fragment's poses among spectators with the learned potential PET-MAD (114 atoms): 597 s on 16 vCPUs (Intel Xeon).", "r²SCAN+rVV10 single point on a slab in our DFT code, with a search for lower electronic states, 2 runs (112 to 114 atoms): 302 to 358 s each on 16 vCPUs (AMD EPYC).", "optB88-vdW single point on a slab in our DFT code, with a search for lower electronic states, 2 runs (112 to 114 atoms): 72 to 129 s each on 16 vCPUs (AMD EPYC).", "RPBE single point on a slab in our DFT code, with a search for lower electronic states, 2 runs (112 to 114 atoms): 49 to 96 s each on 16 vCPUs (AMD EPYC, Intel Xeon).", "rev-vdW-DF2 force constants of an adsorbate by finite differences in our DFT code (114 atoms): 679 s on 16 vCPUs (Intel Xeon)."]}